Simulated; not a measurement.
{"formula": "Sr2RuO4", "space_group": "I4/mmm", "property": "magnetic moments under pressure", "method": {"name": "r²SCAN, from cells of slightly less and more volume with the shape and atoms relaxed, at 0 K", "program": "dft", "known_error": "In our tests of r²SCAN on three strongly magnetic metals, the net moment's fall with pressure was within 12% of the measured one in two of them, but three times too small in YFe₂, and in 29 crystals whose d ln m/d ln V was 1 or more, another meta-GGA found no magnetic order in half, and typically differed by a factor of two in the rest."}, "notes": ["The remaining notes are on the crystal's structure and ground state.", "Without a U, r²SCAN can turn an insulating oxide or halide with moments into a metal.", "r²SCAN can give a metal moments that are too large, or that the real one lacks, and can choose the wrong order."], "caution": "The crystal's structure or ground state is in some doubt; see the notes after the results.", "values": {"log_moment_slope_with_log_volume": 0.12, "hydrostatic_bulk_modulus_GPa": 145}, "structure": {"cell": {"a": 3.89, "c": 12.691}, "sites": [["Sr", "4e", 0, 0, 0.3538], ["Ru", "2a", 0, 0, 0], ["O", "4c", 0, 0.5, 0], ["O", "4e", 0, 0, 0.1618]], "relaxed_in": "r²SCAN", "starting_structure": "a measured one from the Crystallography Open Database"}, "ground_state": {"method": "r²SCAN", "program": "dft", "energy_above_hull_meV_per_atom": 0, "magnetic_order": "ferromagnetic", "kind_of_order_is_decided_in_this_method": false}, "notes_on_the_results": {"notes": ["With 2% less and more volume (steps of 0.02 in ln V), and the shape and atoms relaxed, in the same magnetic order, the pressure changes by +3.06 and −2.76 GPa, which is a bulk modulus of 145 GPa. Each 1% of volume changes a by 0.31% and c by 0.39%.", "The integral of the spin density's size, which is 0.29 μB per atom, changes by −0.16% when squeezed and by +0.34% when stretched, so d ln m/d ln V is 0.12. The net moment changes by 0.000 and +0.004 μB per formula unit.", "The remaining notes are on the crystal's structure and ground state.", "The magnetic order is undecided, since the lowest states are too close to rank with confidence.", "The Ru ions lie on a symmetry axis and, by a rough count from the net moment, may have their d level partly filled, and no run started from a Jahn–Teller distortion that alternates from ion to ion. So r²SCAN could have missed a gap that needs such a distortion, or an order of the orbitals or charges.", "The ground state leaves out spin–orbit coupling, which is strong on Ru, and can change or remove the moments, and with them the order and any gap."]}, "run_times": {"this_property": ["r²SCAN relaxation in a fixed cell, 5 runs (7 atoms, 972 k-points, spin-polarised): from 23 s to 2.1 min (both of those: 5 steps) on 16 vCPUs, summing to 4.5 min."]}}